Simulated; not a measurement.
{"formula": "BiMg2O4", "space_group": "Fd-3m", "property": "Bader charges", "method": {"name": "r²SCAN, with Bader's analysis of the density", "program": "our DFT code", "known_error": "In our tests on over 100 crystals, our DFT code's and VASP's mean charges of an element differed by 0.01 e in the median, and by about 0.3 e at most, in perchlorates, where our DFT code's match a calculation with all the electrons."}, "notes": ["A Bader charge is not an oxidation state: in a salt it's usually smaller, and in an alloy it also counts how the atoms share the space.", "Our own script averages the atoms' charges, and gives any maximum of the density on a bond between two like atoms of a non-metal or metalloid to those atoms.", "Electrons between the atoms, as in an electride, count as an atom's unless the density has a maximum there.", "The values leave out spin–orbit coupling.", "The remaining notes are on the crystal's structure and ground state.", "Without a U, r²SCAN can turn an insulating oxide or halide with moments into a metal.", "r²SCAN can give a metal moments that are too large, or that the real one lacks, and can choose the wrong order."], "caution": "The crystal's structure or ground state is in some doubt; see the notes after the results.", "values": {"mean_charges_e": {"Bi": 2.04, "Mg": 1.76, "O": -1.39}, "mean_basin_volumes_Å3": {"Bi": 18.4, "Mg": 4.6, "O": 14.7}}, "structure": {"origin_choice": 2, "cell": {"a": 8.837}, "sites": [["Bi", "8a", 0.125, 0.125, 0.125], ["Mg", "16d", 0.5, 0.5, 0.5], ["O", "32e", 0.2637, 0.2637, 0.2637]], "relaxed_in": "r²SCAN", "starting_structure": "a calculated one from the Open Quantum Materials Database"}, "ground_state": {"method": "r²SCAN", "program": "our DFT code", "energy_above_hull_meV_per_atom": 59, "magnetic_order": "antiferromagnetic"}, "notes_on_the_results": {"notes": ["The remaining notes are on the crystal's structure and ground state.", "By the formula's charges, its Bi has a partly filled s shell, so in the real crystal those ions may split into two valences, and have no moments. In our tests the lowest forms of BaBiO₃, SrBiO₃ and BiO₂ had two Bi sites and no moments."]}, "run_times": {"this_property": ["Our DFT code, r²SCAN single point with Bader charges (28 atoms, 256 k-points, spin-polarised): 41 s on 16 vCPUs (AMD EPYC)."]}}